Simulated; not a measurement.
{"series": "Core levels after adsorption of SiHx on bare Ru(0001)", "what_changes": "the number of H", "about": "These values are gathered from the members' own records, and the series may have further members that aren't given here. A pair of members is compared in the methods that have both. The methods disagree on it if two put it in opposite orders, each by more than any stated margin, and it's otherwise too close to tell if one is within that margin. Signs are counted likewise. A percentage is null where the mean size is within the margin. Agreement between methods doesn't show that they're right.", "quantities": [{"quantity": "Si 2p3/2 binding energy from the Fermi level, in eV", "methods_and_checks": ["Plane-wave PAW DFT in VASP 6.6.1, as the difference of total energies with and without a core hole, corrected on a surface for the hole's periodic images. Each functional takes the same structure, which r²SCAN+rVV10 in our DFT code relaxed, mostly from a learned potential's proposal. Each element's binding energies are tied to one measured line, so the functionals' agreement on their size shows little, and it's their changes between members that test them. The runs have a frozen core, and on our test molecules r²SCAN's 2p shifts of Al, Si, P and S were on average 6 to 7% larger than all-electron PySCF's, by up to 0.6 eV, and some metals' were off by as large a share or more. A small shift whose initial- and final-state parts nearly cancel can be off by a larger one. A member with unlike atoms of an element gives the sort that its note names. Unless the quantity names an element, that atom can be of another element from one member to the next, as the one that binds comes first. Outside metals each face has its own zero, its vacuum level, so a change of binding energy between faces includes that of their potentials, and spectra wouldn't show it as it stands. Members can differ in their site and coverage, and their own records have the known errors."], "members": [{"member": "SiH2", "note": "2p3/2 of Si in SiH2, bonded to 2 H, and to 3 Ru of the surface; its own record has a doubt; its sort is unchecked against measurements", "r²SCAN": 99.18, "RPBE": 99.25, "PBEsol": 99.32}, {"member": "SiH3", "note": "2p3/2 of Si in SiH3, bonded to 3 H, and to 3 Ru of the surface; its sort is unchecked against measurements", "r²SCAN": 99.09, "RPBE": 99.17, "PBEsol": 99.27}], "agreement": {"margin": 0.1, "all methods": {"on_each_member's_sign": {"agree": 2, "disagree": 0}, "on_each_pair's_order": {"agree": 0, "disagree": 0, "too_close_to_tell": 1}}, "RPBE against r²SCAN": {"on_each_member's_sign": {"agree": 2, "disagree": 0}, "on_each_pair's_order": {"agree": 0, "disagree": 0, "too_close_to_tell": 1}, "mean_difference": 0.075, "mean_absolute_difference_as_percent_of_the_mean_size": 0.1, "mean_absolute_difference_in_changes_between_members_as_percent_of_their_mean_size": null}, "PBEsol against r²SCAN": {"on_each_member's_sign": {"agree": 2, "disagree": 0}, "on_each_pair's_order": {"agree": 0, "disagree": 0, "too_close_to_tell": 1}, "mean_difference": 0.16, "mean_absolute_difference_as_percent_of_the_mean_size": 0.2, "mean_absolute_difference_in_changes_between_members_as_percent_of_their_mean_size": null}}}, {"quantity": "shift from the substrate's own line, of a surface atom that the species has changed, in eV", "methods_and_checks": ["Plane-wave PAW DFT in VASP 6.6.1, as the difference of total energies with and without a core hole, corrected on a surface for the hole's periodic images. Each functional takes the same structure, which r²SCAN+rVV10 in our DFT code relaxed, mostly from a learned potential's proposal. Each element's binding energies are tied to one measured line, so the functionals' agreement on their size shows little, and it's their changes between members that test them. The runs have a frozen core, and on our test molecules r²SCAN's 2p shifts of Al, Si, P and S were on average 6 to 7% larger than all-electron PySCF's, by up to 0.6 eV, and some metals' were off by as large a share or more. A small shift whose initial- and final-state parts nearly cancel can be off by a larger one. A member with unlike atoms of an element gives the sort that its note names. Unless the quantity names an element, that atom can be of another element from one member to the next, as the one that binds comes first. Outside metals each face has its own zero, its vacuum level, so a change of binding energy between faces includes that of their potentials, and spectra wouldn't show it as it stands. Members can differ in their site and coverage, and their own records have the known errors."], "members": [{"member": "SiH2", "note": "3d5/2 of surface Ru bonded to 9 Ru, and to Si of the species; its own record has a doubt; its sort is unchecked against measurements", "r²SCAN": -0.4, "RPBE": -0.39, "PBEsol": -0.39}, {"member": "SiH3", "note": "3d5/2 of surface Ru bonded to H and 9 Ru, and to Si of the species; its sort is unchecked against measurements", "r²SCAN": -0.28, "RPBE": -0.27, "PBEsol": -0.28}], "agreement": {"margin": 0.1, "all methods": {"on_each_member's_sign": {"agree": 2, "disagree": 0}, "on_each_pair's_order": {"agree": 1, "disagree": 0}}, "RPBE against r²SCAN": {"on_each_member's_sign": {"agree": 2, "disagree": 0}, "on_each_pair's_order": {"agree": 1, "disagree": 0}, "mean_difference": 0.01, "mean_absolute_difference_as_percent_of_the_mean_size": 2.9, "mean_absolute_difference_in_changes_between_members_as_percent_of_their_mean_size": 0.0}, "PBEsol against r²SCAN": {"on_each_member's_sign": {"agree": 2, "disagree": 0}, "on_each_pair's_order": {"agree": 1, "disagree": 0}, "mean_difference": 0.005, "mean_absolute_difference_as_percent_of_the_mean_size": 1.5, "mean_absolute_difference_in_changes_between_members_as_percent_of_their_mean_size": 8.3}}}]}